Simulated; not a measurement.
{"formula": "Ba2Sc2Mg15", "space_group": "R-3m", "property": "electric field gradients and quadrupole couplings", "method": {"name": "r²SCAN", "program": "dft", "known_error": "In our tests on 74 crystals, none a known magnet or with a U, 83 quadrupole couplings lay typically 10% from the measured ones, but small ones can be far off, and in four salts with nearly degenerate d orbitals Fe's Mössbauer splittings were mostly 1.6 to 3 times too large."}, "notes": ["The gradients are for atoms at rest. Vzz is the tensor's principal value of largest size. A coupling is the size of eQVzz/h, for the isotope's tabulated quadrupole moment Q (Stone, IAEA, INDC(NDS)-0833, 2021). A site's number counts its element's sites in the structure's order.", "The gradients are those of the magnetic state, whose order, uneven filling of the orbitals or slight distortion can give a site a gradient or an asymmetry that the structure's symmetry forbids. Where it makes a site's atoms differ, the largest is given. An NQR line leaves out the hyperfine field of that order, which would split it.", "The remaining notes are on the crystal's structure and ground state.", "r²SCAN can give a metal moments that are too large, or that the real one lacks, and can choose the wrong order."], "caution": "Some of these results are doubtful; see the notes after them.", "values": {"sites": {"Ba": {"Vzz_1e21_V_per_m2": null}, "Sc": {"Vzz_1e21_V_per_m2": 0.57, "asymmetry": 0.0, "Vzz_axis": "along c (towards a neighbouring Sc)", "isotope": "45Sc", "quadrupole_coupling_size_MHz": 3.03, "highest_NQR_line_MHz": 0.65}, "Mg1": {"Vzz_1e21_V_per_m2": -0.9, "asymmetry": 0.29, "isotope": "25Mg", "quadrupole_coupling_size_MHz": 4.35, "highest_NQR_line_MHz": 1.29}, "Mg2": {"Vzz_1e21_V_per_m2": -0.3, "asymmetry": 0.88, "isotope": "25Mg", "quadrupole_coupling_size_MHz": 1.46, "highest_NQR_line_MHz": 0.395}, "Mg3": {"Vzz_1e21_V_per_m2": 0.26, "asymmetry": 0.85, "isotope": "25Mg", "quadrupole_coupling_size_MHz": 1.26, "highest_NQR_line_MHz": 0.342}}}, "structure": {"cell": {"a": 10.71, "c": 15.515}, "sites": [["Ba", "6c", 0, 0, 0.3393], ["Sc", "6c", 0, 0, 0.0966], ["Mg", "9d", 0.5, 0, 0.5], ["Mg", "18f", 0.2865, 0, 0], ["Mg", "18h", 0.1652, 0.8348, 0.1821]], "relaxed_in": "r²SCAN", "starting_structure": "a calculated one from the Alexandria database"}, "ground_state": {"method": "r²SCAN", "program": "dft", "energy_above_hull_meV_per_atom": 27, "magnetic_order": "ferromagnetic", "kind_of_order_is_decided_in_this_method": false}, "notes_on_the_results": {"notes": ["In 10²¹ V/m², Vzz comes out as +0.06 (asymmetry 0.00) at Ba. That isn't given as a value, since it changes much with the k-points.", "At Sc, a coarser mesh of k-points changes the gradient by 9%.", "At Mg1, Mg2 and Mg3, a coarser mesh of k-points may change the gradient by up to a quarter, or by 0.04 × 10²¹ V/m² where it is small.", "Where the asymmetry is near 1, Vzz's sign and axis say little.", "The remaining notes are on the crystal's structure and ground state.", "The magnetic order is undecided, since the lowest states are too close to rank with confidence."]}, "run_times": {"this_property": ["r²SCAN single point with electric field gradients, 2 runs (19 atoms, spin-polarised): 48 s (6×6×6 k-mesh) and 73 s (400 k-points) on 16 vCPUs (AMD EPYC)."]}}